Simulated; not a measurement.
{"formula": "NaPd2Ge2", "space_group": "I4/mmm", "property": "plasma frequency and Fermi velocity", "method": {"name": "r²SCAN", "program": "The DFT code and BoltzTraP2 26.3.1", "known_error": "In our tests on 28 metals, its plasma frequencies missed the measured ones by 13% in the median and were mostly too high, most of all in the magnets Fe and FeSn, at 1.7 and 2.6 times the measured."}, "notes": ["BoltzTraP2 interpolated the bands from 1224 irreducible k-points. The sums over the Fermi surface are at 300 K, without spin–orbit coupling. The plasma frequency is Drude's, unscreened. All electrons are taken to have one mean free path λ, which isn't calculated. Correlations that make electrons heavier are left out."], "values": {"plasma_frequency_eV": 5.45, "rms_fermi_velocity_1e5_m_per_s": 7.44, "resistivity_times_mean_free_path_1e-16_ohm_m2": 12.7, "lowest_plasma_frequency_eV": 5.43, "highest_plasma_frequency_eV": 5.49, "resistivity_times_mean_free_path_along_best_axis_1e-16_ohm_m2": 12.3, "resistivity_times_mean_free_path_along_worst_axis_1e-16_ohm_m2": 13.6}, "structure": {"cell": {"a": 4.278, "c": 10.092}, "sites": [["Na", "2a", 0, 0, 0], ["Pd", "4d", 0, 0.5, 0.25], ["Ge", "4e", 0, 0, 0.3763]], "relaxed_in": "r²SCAN", "starting_structure": "a calculated one from the Alexandria database"}, "ground_state": {"method": "r²SCAN", "program": "dft", "energy_above_hull_meV_per_atom": 4, "magnetic_order": "none"}, "notes_on_the_results": {"notes": ["The plasma frequency is 5.43 eV in the ab plane and 5.49 along c, with a root mean square of 5.45. On their own k-mesh, these sums have 0.38 states per eV and atom at the Fermi level.", "The resistivity times λ is 12.3 × 10⁻¹⁶ Ω m² in the ab plane and 13.6 along c, with a harmonic mean of 12.7."]}, "run_times": {"this_property": ["r²SCAN single point with band energies, 5 runs (5 atoms, 512 k-points): from 8 s (bands at 89 k-points) to 13 s (bands at 320 k-points) on 4 vCPUs (AMD EPYC), summing to 56 s.", "r²SCAN single point with band energies, 2 runs (5 atoms, 512 k-points): 5 s (bands at 1,224 k-points) and 7 s (bands at 525 k-points) on 16 vCPUs.", "BoltzTraP2, band interpolation and Boltzmann transport, 4 runs (5 atoms, 4 bands): from 12 s (180 irreducible k-points) to 28 s (1,224 irreducible k-points) on 4 vCPUs (AMD EPYC), summing to 67 s.", "Together these used 11 vCPU-minutes."]}}